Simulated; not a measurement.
{"formula": "Li2AgScBr6", "space_group": "R3", "property": "effective masses", "method": {"name": "r²SCAN+rVV10 without spin–orbit coupling or phonons, as the bare bands' conductivity masses, averaged over each edge's carriers at 300 K", "program": "The DFT code and BoltzTraP2 26.3.1", "known_error": "In our tests against HSE06 with spin–orbit coupling, r²SCAN's mean masses were 8% off for the electrons of 12 semiconductors and 13% off for the holes of nine, which were mostly too light."}, "notes": ["A carrier's mass is the harmonic mean over directions.", "The distance to the next band is the least at one k-point, among the states within 0.1 eV of the edge.", "Coordinates of k are in the reciprocal axes of the conventional cell.", "The remaining notes are on the crystal's structure and ground state.", "r²SCAN+rVV10 puts Cu's and Ag's filled d levels too high, so such a compound's gap is typically 1 to 2 eV too narrow, and can close."], "values": {"electron_mass_mₑ": 2.3, "electron_masses_by_direction_mₑ": {"in the ab plane": 2.2, "along c": 2.7}, "electron_density_of_states_mass_mₑ": 4.4, "effective_density_of_conduction_states_at_300_K_per_cm3": 2.3e+20, "conduction_bottom_at": "zone-boundary point k = (0, 0.5, 1)", "distance_to_the_next_conduction_band_eV": 0.13, "hole_mass_mₑ": 2.8, "hole_masses_by_direction_mₑ": {"in the ab plane": 3.0, "along c": 2.5}, "hole_density_of_states_mass_mₑ": 5.0, "effective_density_of_valence_states_at_300_K_per_cm3": 2.8e+20, "valence_top_at": "near k = (0, 0, 0.84)", "distance_to_the_next_valence_band_eV": 0.0}, "structure": {"cell": {"a": 6.776, "c": 18.745}, "sites": [["Li", "3a", 0, 0, 0], ["Li", "3a", 0, 0, 0.49], ["Ag", "3a", 0, 0, 0.19], ["Sc", "3a", 0, 0, 0.6776], ["Br", "9b", -0.0005, 0.3417, 0.4193], ["Br", "9b", 0.0136, 0.6443, 0.2564]], "relaxed_in": "r²SCAN+rVV10", "starting_structure": "a calculated one from the Alexandria database"}, "ground_state": {"method": "r²SCAN+rVV10", "program": "dft", "energy_above_hull_meV_per_atom": 19, "magnetic_order": "none"}, "run_times": {"this_property": ["r²SCAN+rVV10 single point with band energies, 3 runs (10 atoms, 50 k-points): from 5 s (bands at 3 k-points) to 13 s (bands at 1 k-point) on 4 vCPUs, summing to 27 s.", "r²SCAN+rVV10 single point with band energies, 4 runs (10 atoms, 50 k-points): from 21 s (bands at 265 k-points) to 32 s (bands at 320 k-points) on 16 vCPUs (Intel Xeon), summing to 1.8 min.", "BoltzTraP2, band interpolation and Boltzmann transport (10 atoms, 5 bands, 559 irreducible k-points): 36 s on 4 vCPUs (AMD EPYC).", "Together these used 32 vCPU-minutes."]}}